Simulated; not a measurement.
{"material": "amorphous Hf₀.₈P₀.₂O₂.₁ on monolayer WSe₂", "family": "amorphous insulators on monolayer channels", "design": {"channel": "WSe2", "host": "Hf", "guest": "P", "share": 0.2, "nitrogen": 0}, "what": "one periodic stack of amorphous Hf₀.₈P₀.₂O₂.₁ and monolayer WSe₂, with two interfaces", "formula": "Hf32W12H8O88P8Se24", "method": "A stack is periodic, with one perfect trigonal prismatic sheet of 12 formula units between the two faces of a film of the insulator. The film was melted and quenched alone by the learned potential PET-MAD, with every mass set to 25 u, and four hydrogens on each face, which extra anions balance (two H₂O in an oxide). Restraints kept it within 21 Å, the anions apart, and each hydrogen on an anion near its face. That potential, with D3's dispersion, laid the sheet on the film and set the stack's height. Then r²SCAN+rVV10 relaxed its atoms for up to about eight steps at Γ, and r²SCAN at one other k-point lined up the sheet and the film's middle by the potentials at their atoms. The insulator's edges are medians over 6 cells of the glass alone, which PET-MAD quenched and r²SCAN relaxed. They are from PBE0 with 1/ε∞ of exact exchange, in one snapshot of PET-MAD's zero-point and 300 K vibrations. The sheet is cut from the 2H crystal, as r²SCAN+rVV10 relaxes that. Its edges are the free sheet's in HSE06, each moved as spin–orbit coupling moves r²SCAN's. The code is our DFT code, but for the crystal, the spin–orbit shifts and the glass's ε∞, which are VASP's.", "check_against_measurements": {"summary": "This method failed its check, against 20 barriers for holes by photoemission on MoS₂ and WS₂ of one or more layers. A change of insulator was 1.31 eV off (root mean square), where 0.5 was allowed and predicting no change gives 1.28. The values were 1.0 eV off, and the worst, one each of TiO₂ and ZnO, 2.5 eV. Three changes of channel on silica were 0.95 eV off, against 0.57. Six conduction edges by internal photoemission were from 0.4 eV too low to 1.4 eV too high. These figures are from before hydrogen was tethered to the anions in the melt. The channel's gap, which the barrier for electrons subtracts, is unchecked, as are the density, the permittivity and the bonds.", "properties": {}}, "caveats": ["The barriers rest on the dipoles of the film's faces, which the potential and the assumed amount of hydrogen set, and the standard errors leave that out. The potential feels no long-range field, and nothing keeps a film unpolarised. So a stack's barriers are for the film's middle, between faces whose own can differ by 2 eV. An insulator that is grown on a sheet may meet it quite differently, and its screening of the sheet's gap isn't included.", "A stack has a gap if r²SCAN gives it over 0.3 eV at its one k-point. The others are averaged in, and the mean is unsound if they are the majority.", "By our own rule, a cell is partly crystallised if its cations' strongest Bragg peak is over half a perfect crystal's. Glassy ones have 0.15 to 0.4 of it, and some lie between.", "The hybrid's gaps of these glasses can miss those of real films by about 2 eV either way. Silica's is 9.9 eV against a measured 8.9 (Afanas'ev and Stesmans, 2000).", "The quick quench leaves defects in some films, such as molecules of water, or silicon with under four anions."], "this_stack": {"electron_barrier_ev": 1.516, "hole_barrier_ev": 3.677, "r2scan_gap_at_one_k_point_ev": 2.255}, "mean_of_all_stacks": {"electron_barrier_ev": 1.611, "hole_barrier_ev": 3.583, "percent_with_a_gap": 100.0}, "partly_crystallised": false, "strongest_bragg_peak_of_the_cations": 0.302, "closest_pair_across_without_hydrogen": {"atoms": "Se–O", "angstrom": 2.98}, "hydrogens_on_no_anion": 0, "oxygens_with_two_or_more_hydrogens": 0, "quench_ps": 14.4, "structure_from_learned_potential": {"lattice_angstrom": [[11.424, 0.0, 0.0], [-5.712, 9.894, 0.0], [0.0, 0.0, 24.423]], "sites_fractional": [["W", 0.1649, 0.7005, 0.0691], ["Se", 0.828, 0.3659, 0.0036], ["Se", 0.8305, 0.3668, 0.1383], ["W", 0.3302, 0.0329, 0.0699], ["Se", 0.9962, 0.6999, 0.0015], ["Se", 0.9975, 0.7028, 0.1359], ["W", 0.1644, 0.2, 0.069], ["Se", 0.8295, 0.8665, 0.0011], ["Se", 0.83, 0.8666, 0.1372], ["W", 0.3303, 0.5327, 0.0691], ["Se", 0.9965, 0.2006, 0.0013], ["Se", 0.9969, 0.1994, 0.1364], ["W", 0.4969, 0.8673, 0.0703], ["Se", 0.1632, 0.533, 0.0011], ["Se", 0.1644, 0.5335, 0.137], ["W", 0.4967, 0.3659, 0.0697], ["Se", 0.1652, 0.0342, 0.0008], ["Se", 0.1633, 0.0336, 0.1375], ["W", 0.6632, 0.6991, 0.0695], ["Se", 0.3312, 0.3666, 0.0009], ["Se", 0.3299, 0.3662, 0.1373], ["W", 0.8292, 0.0327, 0.0692], ["Se", 0.4972, 0.7016, 0.0021], ["Se", 0.4965, 0.6992, 0.1377], ["W", 0.6627, 0.1987, 0.071], ["Se", 0.3312, 0.8668, 0.0018], ["Se", 0.3296, 0.8659, 0.138], ["W", 0.8283, 0.5326, 0.0701], ["Se", 0.4979, 0.1992, 0.0022], ["Se", 0.4957, 0.1989, 0.1386], ["W", 0.9973, 0.8691, 0.0687], ["Se", 0.663, 0.5321, 0.0014], ["Se", 0.6625, 0.5328, 0.1381], ["W", 0.9969, 0.3672, 0.0697], ["Se", 0.6625, 0.0337, 0.0019], ["Se", 0.664, 0.0321, 0.1384], ["O", 0.3279, 0.3079, 0.721], ["O", 0.3433, 0.6719, 0.8591], ["O", 0.2011, 0.0546, 0.7741], ["O", 0.8859, 0.384, 0.3086], ["O", 0.0106, 0.5648, 0.242], ["O", 0.6648, 0.1378, 0.6607], ["O", 0.6247, 0.706, 0.5959], ["Hf", 0.5002, 0.2678, 0.8193], ["Hf", 0.1814, 0.1036, 0.8463], ["O", 0.3653, 0.6057, 0.6554], ["O", 0.5775, 0.3879, 0.5113], ["O", 0.8594, 0.5929, 0.3097], ["O", 0.8234, 0.8432, 0.51], ["O", 0.0088, 0.7752, 0.5729], ["Hf", 0.7724, 0.6464, 0.3709], ["O", 0.0493, 0.6625, 0.6591], ["Hf", 0.9565, 0.2629, 0.8273], ["Hf", 0.9865, 0.7164, 0.8619], ["O", 0.4337, 0.6407, 0.5271], ["O", 0.3385, 0.3072, 0.8408], ["O", 0.7144, 0.0909, 0.3104], ["Hf", 0.1443, 0.2445, 0.5462], ["O", 0.0045, 0.1315, 0.4782], ["O", 0.0568, 0.326, 0.3877], ["P", 0.0342, 0.2156, 0.6755], ["O", 0.646, 0.4767, 0.4113], ["O", 0.6199, 0.2295, 0.4287], ["O", 0.1274, 0.7192, 0.4812], ["O", 0.559, 0.1466, 0.5603], ["Hf", 0.7883, 0.2356, 0.5963], ["Hf", 0.8462, 0.9127, 0.8477], ["Hf", 0.4918, 0.0535, 0.6958], ["O", 0.6613, 0.3159, 0.8668], ["Hf", 0.1826, 0.841, 0.611], ["Hf", 0.9067, 0.2173, 0.3331], ["Hf", 0.5083, 0.2864, 0.5882], ["O", 0.035, 0.9125, 0.8705], ["O", 0.5148, 0.876, 0.3434], ["O", 0.8941, 0.4012, 0.4261], ["Hf", 0.298, 0.7128, 0.5075], ["O", 0.3554, 0.1062, 0.873], ["Hf", 0.8737, 0.5694, 0.6077], ["Hf", 0.6298, 0.8226, 0.5275], ["O", 0.7896, 0.6643, 0.65], ["O", 0.4153, 0.577, 0.7662], ["O", 0.3111, 0.8088, 0.7861], ["P", 0.7118, 0.7407, 0.6501], ["P", 0.2325, 0.0325, 0.5132], ["O", 0.9659, 0.2503, 0.5551], ["O", 0.823, 0.1394, 0.7748], ["O", 0.5205, 0.4503, 0.6393], ["O", 0.7987, 0.7154, 0.8679], ["O", 0.8858, 0.8209, 0.4109], ["O", 0.511, 0.0998, 0.3368], ["O", 0.7065, 0.3792, 0.6104], ["O", 0.4116, 0.2111, 0.3899], ["Hf", 0.4114, 0.5193, 0.5918], ["P", 0.8167, 0.3824, 0.8635], ["O", 0.2818, 0.9447, 0.543], ["O", 0.6362, 0.8244, 0.4435], ["O", 0.1204, 0.4721, 0.4775], ["O", 0.7975, 0.8928, 0.6536], ["O", 0.4947, 0.143, 0.7642], ["O", 0.2221, 0.6911, 0.5844], ["O", 0.5118, 0.5699, 0.8862], ["Hf", 0.1426, 0.5303, 0.6416], ["O", 0.779, 0.1077, 0.4353], ["Hf", 0.4436, 0.3511, 0.4513], ["O", 0.358, 0.1584, 0.4936], ["O", 0.2542, 0.3215, 0.4694], ["O", 0.0932, 0.3627, 0.6904], ["Hf", 0.5039, 0.7115, 0.3806], ["O", 0.5636, 0.9136, 0.7237], ["Hf", 0.7529, 0.4299, 0.4662], ["O", 0.3926, 0.1408, 0.6526], ["Hf", 0.1452, 0.7658, 0.7308], ["O", 0.3352, 0.8599, 0.6771], ["O", 0.356, 0.3318, 0.565], ["O", 0.0008, 0.712, 0.7841], ["O", 0.2082, 0.4364, 0.5844], ["Hf", 0.497, 0.4787, 0.719], ["O", 0.8751, 0.3933, 0.8064], ["O", 0.9452, 0.4327, 0.6144], ["P", 0.9549, 0.5353, 0.3022], ["O", 0.2987, 0.6598, 0.4247], ["O", 0.1228, 0.191, 0.6336], ["O", 0.0778, 0.611, 0.3404], ["Hf", 0.5996, 0.0783, 0.4928], ["O", 0.914, 0.0448, 0.3607], ["Hf", 0.9358, 0.2724, 0.4738], ["O", 0.5017, 0.9739, 0.2512], ["P", 0.4877, 0.1334, 0.3963], ["O", 0.034, 0.127, 0.723], ["O", 0.1267, 0.9496, 0.4697], ["O", 0.9038, 0.6202, 0.4284], ["O", 0.0031, 0.116, 0.8526], ["Hf", 0.242, 0.4533, 0.4179], ["Hf", 0.4009, 0.7221, 0.7211], ["Hf", 0.0645, 0.5823, 0.4235], ["O", 0.887, 0.1566, 0.6566], ["O", 0.8418, 0.5696, 0.5265], ["O", 0.6455, 0.6973, 0.3416], ["Hf", 0.8535, 0.9724, 0.4406], ["O", 0.4351, 0.0074, 0.4316], ["O", 0.6936, 0.9102, 0.8835], ["O", 0.4464, 0.522, 0.4208], ["O", 0.0146, 0.2272, 0.2717], ["P", 0.5596, 0.0017, 0.3064], ["O", 0.1467, 0.399, 0.8308], ["O", 0.7786, 0.2825, 0.513], ["O", 0.5871, 0.435, 0.7752], ["O", 0.8784, 0.5218, 0.8909], ["O", 0.1778, 0.7532, 0.8737], ["Hf", 0.7674, 0.0005, 0.7196], ["Hf", 0.954, 0.7686, 0.4906], ["Hf", 0.2169, 0.1205, 0.6971], ["O", 0.4291, 0.9207, 0.8747], ["O", 0.6102, 0.6904, 0.6981], ["O", 0.4754, 0.876, 0.5098], ["O", 0.7105, 0.02, 0.544], ["P", 0.3198, 0.7915, 0.8507], ["O", 0.1939, 0.6169, 0.72], ["O", 0.8027, 0.889, 0.7719], ["O", 0.1426, 0.9153, 0.6808], ["O", 0.86, 0.2883, 0.8931], ["Hf", 0.3437, 0.494, 0.8387], ["O", 0.1599, 0.0709, 0.5568], ["O", 0.3294, 0.5482, 0.3389], ["H", 0.9667, 0.0161, 0.3401], ["H", 0.2752, 0.5696, 0.3153], ["H", 0.0449, 0.6567, 0.2293], ["H", 0.007, 0.2206, 0.2324], ["H", 0.6175, 0.9242, 0.8779], ["H", 0.7045, 0.6428, 0.8694], ["H", 0.5418, 0.6605, 0.899], ["H", 0.3763, 0.0311, 0.8767]]}, "structure_after_r2scan": {"lattice_angstrom": [[11.424, 0.0, 0.0], [-5.712, 9.894, 0.0], [0.0, 0.0, 24.423]], "sites_fractional": [["W", 0.163, 0.7314, 0.0637], ["Se", 0.8259, 0.3963, 0.9981], ["Se", 0.827, 0.3967, 0.133], ["W", 0.3278, 0.0646, 0.0643], ["Se", 0.9944, 0.7298, 0.9955], ["Se", 0.9959, 0.7325, 0.1316], ["W", 0.1618, 0.2313, 0.064], ["Se", 0.8292, 0.8984, 0.995], ["Se", 0.8286, 0.8978, 0.1318], ["W", 0.3283, 0.565, 0.0635], ["Se", 0.9948, 0.2319, 0.9959], ["Se", 0.9939, 0.2306, 0.1318], ["W", 0.4951, 0.8993, 0.0644], ["Se", 0.1609, 0.564, 0.995], ["Se", 0.1634, 0.5654, 0.1323], ["W", 0.4951, 0.3979, 0.0641], ["Se", 0.1633, 0.0666, 0.9949], ["Se", 0.1611, 0.0647, 0.1324], ["W", 0.662, 0.7309, 0.0634], ["Se", 0.328, 0.3974, 0.9956], ["Se", 0.3282, 0.3986, 0.1322], ["W", 0.8267, 0.0637, 0.0636], ["Se", 0.4953, 0.7338, 0.9958], ["Se", 0.4953, 0.7315, 0.1321], ["W", 0.6602, 0.2292, 0.0652], ["Se", 0.3283, 0.8988, 0.9959], ["Se", 0.328, 0.8978, 0.1329], ["W", 0.8267, 0.5638, 0.0646], ["Se", 0.4955, 0.2309, 0.996], ["Se", 0.4937, 0.2308, 0.1331], ["W", 0.9961, 0.8995, 0.0632], ["Se", 0.6614, 0.563, 0.9955], ["Se", 0.6607, 0.565, 0.1327], ["W", 0.9952, 0.3989, 0.0644], ["Se", 0.6606, 0.065, 0.9955], ["Se", 0.6615, 0.0632, 0.1334], ["O", 0.39, 0.2757, 0.7368], ["O", 0.3608, 0.6826, 0.8251], ["O", 0.199, 0.0093, 0.7703], ["O", 0.8738, 0.3656, 0.3131], ["O", 0.9878, 0.541, 0.2424], ["O", 0.6887, 0.1121, 0.6601], ["O", 0.6171, 0.6971, 0.5998], ["Hf", 0.4957, 0.2564, 0.8087], ["Hf", 0.1778, 0.0861, 0.8394], ["O", 0.3651, 0.6138, 0.6602], ["O", 0.5871, 0.3752, 0.5149], ["O", 0.8479, 0.5752, 0.313], ["O", 0.8141, 0.8193, 0.5121], ["O", 0.0101, 0.7679, 0.5732], ["Hf", 0.7684, 0.6371, 0.3736], ["O", 0.0536, 0.6664, 0.6616], ["Hf", 0.9582, 0.2572, 0.8299], ["Hf", 0.9901, 0.7075, 0.8625], ["O", 0.4251, 0.6279, 0.5292], ["O", 0.3246, 0.2915, 0.8372], ["O", 0.6996, 0.0746, 0.3128], ["Hf", 0.1459, 0.2408, 0.5504], ["O", 0.0012, 0.1208, 0.4837], ["O", 0.0553, 0.3165, 0.3901], ["P", 0.0695, 0.2277, 0.6866], ["O", 0.6443, 0.4721, 0.4167], ["O", 0.6229, 0.2172, 0.4317], ["O", 0.1263, 0.7112, 0.4812], ["O", 0.5695, 0.1365, 0.568], ["Hf", 0.8011, 0.2468, 0.5998], ["Hf", 0.8463, 0.9069, 0.8492], ["Hf", 0.5048, 0.0399, 0.6913], ["O", 0.6538, 0.3005, 0.8601], ["Hf", 0.1863, 0.8374, 0.612], ["Hf", 0.8889, 0.1957, 0.3416], ["Hf", 0.5115, 0.2834, 0.5896], ["O", 0.0387, 0.904, 0.8699], ["O", 0.502, 0.8605, 0.3462], ["O", 0.8965, 0.3929, 0.4288], ["Hf", 0.2973, 0.7095, 0.5092], ["O", 0.3576, 0.0983, 0.8657], ["Hf", 0.8811, 0.5708, 0.6092], ["Hf", 0.6236, 0.8017, 0.5258], ["O", 0.7877, 0.6569, 0.6489], ["O", 0.3993, 0.5317, 0.7604], ["O", 0.316, 0.8464, 0.784], ["P", 0.7109, 0.7344, 0.6521], ["P", 0.234, 0.0268, 0.5171], ["O", 0.9657, 0.2441, 0.5603], ["O", 0.8401, 0.1435, 0.771], ["O", 0.5058, 0.4312, 0.6423], ["O", 0.8022, 0.7099, 0.8672], ["O", 0.8808, 0.8102, 0.4148], ["O", 0.4987, 0.0857, 0.3423], ["O", 0.7103, 0.3738, 0.6143], ["O", 0.4123, 0.2059, 0.3991], ["Hf", 0.4069, 0.5177, 0.5971], ["P", 0.8087, 0.3707, 0.8591], ["O", 0.2834, 0.9346, 0.543], ["O", 0.6276, 0.8083, 0.4427], ["O", 0.1179, 0.4597, 0.48], ["O", 0.7957, 0.8861, 0.654], ["O", 0.5176, 0.1364, 0.7576], ["O", 0.2186, 0.6814, 0.5851], ["O", 0.4861, 0.5628, 0.8899], ["Hf", 0.1493, 0.5387, 0.6493], ["O", 0.7966, 0.1143, 0.425], ["Hf", 0.4412, 0.3476, 0.4614], ["O", 0.3655, 0.1525, 0.5011], ["O", 0.2432, 0.3036, 0.4715], ["O", 0.1092, 0.3732, 0.6973], ["Hf", 0.4983, 0.6968, 0.3803], ["O", 0.5582, 0.8991, 0.7249], ["Hf", 0.755, 0.4214, 0.4668], ["O", 0.4, 0.1301, 0.6491], ["Hf", 0.1484, 0.7884, 0.7333], ["O", 0.3314, 0.8602, 0.6752], ["O", 0.3712, 0.3449, 0.557], ["O", 0.9998, 0.7092, 0.7845], ["O", 0.2068, 0.4289, 0.5912], ["Hf", 0.5203, 0.4745, 0.7237], ["O", 0.8746, 0.3824, 0.8035], ["O", 0.9524, 0.4344, 0.6198], ["P", 0.9416, 0.5158, 0.3038], ["O", 0.2943, 0.6484, 0.4268], ["O", 0.1629, 0.2105, 0.643], ["O", 0.0686, 0.5942, 0.34], ["Hf", 0.5968, 0.0697, 0.498], ["O", 0.9094, 0.0262, 0.3647], ["Hf", 0.9362, 0.2623, 0.4759], ["O", 0.4834, 0.9593, 0.2554], ["P", 0.4848, 0.1242, 0.4021], ["O", 0.0983, 0.1647, 0.7372], ["O", 0.1275, 0.9471, 0.4737], ["O", 0.9045, 0.6108, 0.4285], ["O", 0.0062, 0.1079, 0.8511], ["Hf", 0.2381, 0.4393, 0.4207], ["Hf", 0.3931, 0.7083, 0.7337], ["Hf", 0.0662, 0.5731, 0.4233], ["O", 0.9237, 0.147, 0.6677], ["O", 0.8471, 0.5592, 0.5278], ["O", 0.6386, 0.6812, 0.342], ["Hf", 0.8465, 0.9634, 0.4457], ["O", 0.4325, 0.9984, 0.4382], ["O", 0.6936, 0.9123, 0.8793], ["O", 0.4435, 0.5141, 0.4267], ["O", 0.9906, 0.2007, 0.2769], ["P", 0.5454, 0.987, 0.3097], ["O", 0.1426, 0.4051, 0.8416], ["O", 0.7795, 0.2716, 0.5158], ["O", 0.6139, 0.449, 0.7833], ["O", 0.8687, 0.5118, 0.8855], ["O", 0.1824, 0.7325, 0.8695], ["Hf", 0.767, 0.9984, 0.7187], ["Hf", 0.9549, 0.7581, 0.4909], ["Hf", 0.2399, 0.1159, 0.6981], ["O", 0.4333, 0.9041, 0.8763], ["O", 0.6174, 0.6818, 0.7022], ["O", 0.4776, 0.8688, 0.519], ["O", 0.7291, 0.0052, 0.5216], ["P", 0.3243, 0.7943, 0.8429], ["O", 0.1937, 0.6283, 0.7273], ["O", 0.8122, 0.8935, 0.7727], ["O", 0.1342, 0.9188, 0.6749], ["O", 0.8509, 0.2792, 0.8918], ["Hf", 0.3348, 0.4737, 0.8371], ["O", 0.1669, 0.0695, 0.562], ["O", 0.3257, 0.5272, 0.3419], ["H", 0.9584, 0.9968, 0.3421], ["H", 0.2724, 0.5393, 0.3143], ["H", 0.0079, 0.6274, 0.2273], ["H", 0.962, 0.1833, 0.2396], ["H", 0.6102, 0.9157, 0.88], ["H", 0.7124, 0.6308, 0.8658], ["H", 0.5232, 0.6547, 0.9026], ["H", 0.3833, 0.0295, 0.8744]]}, "definitions": "The barrier for holes is the channel's valence edge less the insulator's, and that for electrons is the insulator's conduction edge less the channel's. By our own rule, the glass's valence edge passes over one filled level for every 20 anions, which in oxides usually puts it 0.2 to 0.7 eV under the highest, and with nitrogen can put it further. Its conduction edge passes over up to as many empty levels that are spread over fewer than ten atoms.", "run_times": ["r²SCAN and HSE06 on the channel in our DFT code, 2 runs (3 to 12 atoms): 24 to 45 s each on 16 vCPUs (AMD EPYC, Intel Xeon).", "melt, quench and vibrations of the glass with PET-MAD, 6 runs (93 atoms): 1,009 to 1,897 s each on 4 vCPUs (AMD EPYC, Intel Xeon).", "r²SCAN relaxation of the glass in our DFT code, 6 runs (93 atoms): 113 to 845 s each on 16 vCPUs (AMD EPYC).", "levels of the glass in our DFT code, once with HSE06 and twice with dielectric-dependent PBE0, 6 runs (93 atoms): 370 to 1,429 s each on 16 vCPUs (AMD EPYC, Intel Xeon).", "melt and quench of the film with PET-MAD, 16 runs (136 atoms): 2,160 to 2,617 s each on 4 vCPUs (AMD EPYC).", "relaxation of the sheet on the film with PET-MAD and D3, 16 runs (172 atoms): 290 to 881 s each on 4 vCPUs (AMD EPYC, Intel Xeon).", "r²SCAN+rVV10 relaxation of the stack in our DFT code, 16 runs (172 atoms): 101 to 336 s each on 16 vCPUs (AMD EPYC, Intel Xeon)."]}